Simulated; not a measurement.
{"formula": "ZnBr2", "space_group": "I4_1/acd", "property": "relaxed structure and ground state", "method": {"name": "HSEsol", "program": "dft", "in_general": "The crystal is relaxed with density functional theory in a plane-wave PAW code, using HSEsol, a hybrid of PBEsol with a quarter of exact exchange at short range, with spin. DFT starts from a learned potential's guess (PET-MAD or PET-OMat) where that lies near the starting structure, and from the starting structure too where the guess goes far. A few collinear magnetic orders are tried wherever a moment survives, and the relaxation keeps the starting symmetry unless such an order lowers it. All this is at 0 K, for perfectly ordered crystals, without zero-point energy, spin–orbit coupling, a Hubbard U or long-range dispersion forces. Here r²SCAN relaxes each crystal first and searches its magnetic orders. HSEsol then relaxes it again on a coarser k-mesh, and its energy is corrected to the usual mesh by the change that r²SCAN shows between the two. In HSE06, where we tested it, that leaves an error of about 2 meV per atom in an insulator, and up to 20 in a metal. Where both functionals give a crystal no moments and a gap of over 0.15 eV, and r²SCAN shows that the coarser mesh displaces its structure, that is corrected in the same way.", "caveats": ["HSEsol keeps HSE06's screening length, which HSE06's authors chose partly by its agreement with 13 solids' measured band gaps, and this crystal may have been among them."]}, "structure": {"origin_choice": 2, "cell": {"a": 11.985, "c": 21.205}, "sites": [["Zn", "32g", 0.0983, 0.125, 0.3115], ["Br", "16d", 0, 0.25, 0.0075], ["Br", "16e", 0.2118, 0, 0.25], ["Br", "32g", 0.0266, 0.0169, 0.8752]], "relaxed_in": "HSEsol", "starting_structure": "a measured one from the Crystallography Open Database", "before_relaxation": {"space_group": "I4_1/acd", "origin_choice": 2, "cell": {"a": 11.389, "c": 21.773}, "sites": [["Zn", "32g", 0.1112, 0.1243, 0.3123], ["Br", "16d", 0, 0.25, 0.0043], ["Br", "16e", 0.2366, 0, 0.25], ["Br", "32g", 0.0135, 0.0028, 0.8754]]}}, "values": {"volume_Å3_per_atom": 31.73, "density_g_per_cm3": 3.93, "formation_energy_eV_per_atom": -1.04, "band_gap_eV": 4.72, "least_direct_gap_eV": 4.72, "magnetic_order": "none"}, "measured": ["Measured at an unlisted temperature: a = 11.389 Å and c = 21.773 Å (Zeitschrift für Kristallographie 166, 189, 1984; COD 8104393). The relaxed volume is 7.8% larger. In the measured cell, the relaxed fractional coordinates put every atom within 0.29 Å of its measured place."], "notes_on_the_results": {"notes": ["Relaxed ZnBr₂: space group I4_1/acd, 48 atoms in the primitive cell, 31.73 Å³ per atom, 3.93 g/cm³", "Neighbours: Zn has 4 Br (2 at 2.40 and 2 at 2.41 Å) [ZnBr₄ tetrahedron, angles 103 to 112°]. Br1 has 2 Zn at 2.40 Å (105° apart). Br2 has 2 Zn at 2.41 Å (111° apart). Br3 has 2 Zn at 2.40 and 2.41 Å (105° apart). The shortest Zn–Zn distance is 3.81 Å.", "DFT ends in this structure both from the starting structure and from a learned potential's guess. Those two relaxations were in r²SCAN, from whose result HSEsol went on.", "Formation energy: −1.040 eV per atom, from hcp Zn (space group P6_3/mmc) and solid Br₂ (space group Cmce).", "Magnetism: no moments.", "r²SCAN had relaxed the crystal to 31.24 Å³ per atom.", "Band gap (HSEsol): 4.72 eV, direct, at Γ. On this structure r²SCAN's gap is 4.12 eV, and direct."]}, "run_times": {"this_calculation": ["The learned potential PET-MAD, first guess at the structure, which DFT may not use (48 atoms): 23 s on 4 vCPUs (AMD EPYC).", "r²SCAN single point, 4 runs (48 atoms): from 30 s (2×2×2 k-mesh, spin-polarised) to 59 s (32 k-points) on 16 vCPUs (Intel Xeon), summing to 2.5 min.", "r²SCAN single point (48 atoms, 4 k-points): 24 s on 4 vCPUs (AMD EPYC).", "r²SCAN relaxation, 2 runs (48 atoms, 5 steps): 24 s (2×2×2 k-mesh) and 43 s (9 k-points) on 16 vCPUs (Intel Xeon).", "HSEsol relaxation (48 atoms, 4 k-points, 8 steps): 39 min on 32 vCPUs (Intel Xeon).", "r²SCAN single point with band energies, 2 runs (48 atoms, 2×2×2 k-mesh): 26 s (bands at 3 k-points) and 61 s (bands at 20 k-points) on 16 vCPUs (Intel Xeon).", "HSEsol single point (48 atoms, 4 k-points): 2.9 min on 32 vCPUs (AMD EPYC).", "Together these used 24 vCPU-hours."]}}